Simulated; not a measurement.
{"formula": "GaAsO3", "space_group": "Cm", "property": "band gap", "method": {"name": "HSE06, without phonons or spin–orbit coupling, but for the values that name the coupling", "program": "dft", "known_error": "In our tests on crystals other than halides to which it gave 4 to 6 eV, HSE06 missed 14 measured band gaps by 0.4 eV on average, nearly always too narrow, and 28 edges of absorption by as much, either way."}, "notes": ["HSE06's band edges were sought on its k-mesh, at points where the ground state's bands lie at or near their edges, and where its own levels pointed to a narrower gap. So a place that symmetry doesn't fix is usually taken from those bands, and is only rough.", "Coordinates of k are in the reciprocal axes of the conventional cell."], "caution": "The crystal's structure or ground state is in some doubt; see the notes after the results.", "values": {"band_gap_eV": 4.38, "gap_type": "indirect", "valence_top_at": "near k = (0.3, 0.26, 0.34)", "conduction_bottom_at": "Γ", "least_direct_gap_eV": 5.33, "least_direct_gap_at": "Γ", "band_gap_with_spin_orbit_eV": 4.38}, "structure": {"cell": {"a": 5.861, "b": 5.495, "c": 3.886, "beta": 94.33}, "sites": [["Ga", "2a", 0, 0, 0], ["As", "2a", 0.3795, 0, 0.6306], ["O", "2a", 0.0774, 0, 0.4819], ["O", "4b", 0.3059, 0.2284, 0.9389]], "relaxed_in": "r²SCAN", "starting_structure": "a calculated one from the Alexandria database"}, "ground_state": {"method": "r²SCAN", "program": "dft", "energy_above_hull_meV_per_atom": 86, "band_gap_eV": 3.41, "magnetic_order": "none"}, "notes_on_the_results": {"notes": ["Spin–orbit coupling doesn't change the gap in r²SCAN on this structure, and so is taken not to change HSE06's.", "The remaining notes are on the crystal's structure and ground state.", "The crystal's relaxation moved far from the starting structure."]}, "run_times": {"this_property": ["HSE06 single point with band energies (5 atoms, 80 k-points, bands at 5 k-points): 5 s on 16 vCPUs (AMD EPYC).", "r²SCAN+SOC single point with band energies (5 atoms, 144 k-points, with a search for the band edges over many further k-points): 9 s on 16 vCPUs (AMD EPYC).", "Together these used 3.7 vCPU-minutes.", "Of these, the runs added for a study of the band edges with spin–orbit coupling (methods run: r²SCAN+SOC) used 2.4 vCPU-minutes.", "A calculation may also rest on runs that weren't added for it."]}}